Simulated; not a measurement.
{"formula": "Pd12Cu5Au", "space_group": "C2/m", "property": "orbital make-up of the electronic states", "method": {"name": "r²SCAN, with Löwdin's projections of the states", "program": "our DFT code", "known_error": "In our tests on 61 crystals, our DFT code and VASP agreed within 0.05 eV on a centre and 1 point on a share nine times in ten, but another choice of orbitals often changes a share by 10 to 60% of itself, and typically moves a centre by 0.1 eV, or by 0.3 for an early metal's d and 0.7 for a metal's p."}, "notes": ["Our DFT code projects the states on free atoms' orbitals, made orthogonal by Löwdin's method, and our own script averages over energy, so counts and shares are approximate.", "A shell's centre is the mean energy of the middle 80% of its filled states, over all its element's atoms, and its marks are the means around their 10% and 90% points. Its count includes its share of the bonds, so a formally empty shell has one too.", "Energies are from the Fermi level, and states are counted down to −12 eV. A shell may have gaps between its marks, so its centre is a mean and needn't be a level. Weight in a distant band can pull a mark far out, and the centre too.", "Densities of states are of both spins, and are converged to about 5%, except beside narrow peaks and in dips. Those at the Fermi level are averaged over about 0.1 eV, so beside a steep edge they take in its tail.", "The rest of the states lies in shells that aren't named, such as most elements' outer s, or in no orbital, as between the atoms. Most metals' empty p shells aren't projected on, so their neighbours' counts and shares take in part of that weight.", "These states are calculated without spin–orbit coupling, which would split Au 5d."], "structure": {"cell": {"a": 14.071, "b": 8.22, "c": 4.687, "beta": 109.03}, "sites": [["Pd", "4g", 0, 0.33, 0], ["Pd", "4h", 0, 0.159, 0.5], ["Pd", "8j", 0.1666, 0.1613, 0.9953], ["Pd", "8j", 0.1699, 0.3354, 0.4999], ["Cu", "2a", 0, 0, 0], ["Cu", "4i", 0.1656, 0, 0.4941], ["Cu", "4i", 0.3313, 0, 0.9934], ["Au", "2d", 0, 0.5, 0.5]], "relaxed_in": "r²SCAN", "starting_structure": "a calculated one from the Alexandria database"}, "values": {"filled_shells": {"Pd 4d": {"electrons_per_atom": 9.4, "centre_eV": -2.45, "lower_mark_eV": -4.6, "upper_mark_eV": -0.4}, "Cu 3d": {"electrons_per_atom": 9.8, "centre_eV": -1.97, "lower_mark_eV": -3.6, "upper_mark_eV": -0.7}, "Au 5d": {"electrons_per_atom": 9.7, "centre_eV": -4.32, "lower_mark_eV": -5.5, "upper_mark_eV": -1.4}}, "states_at_the_fermi_level_per_eV_per_atom": 1.09, "mean_states_per_eV_per_atom_in_ranges_from_the_fermi_level": {"−1.5 to 0 eV": 2.0, "−0.3 to 0 eV": 1.86, "0 to 0.3 eV": 0.6, "0 to 1.5 eV": 0.33}, "shares_at_the_fermi_level_percent": {"Pd 4d": 79, "Cu 3d": 10, "Au 5d": 3, "the rest": 8}, "states_at_the_fermi_level_per_eV_per_atom_of_its_element": {"Pd 4d": 1.3, "Cu 3d": 0.4, "Au 5d": 0.53}}, "ground_state": {"method": "r²SCAN", "program": "our DFT code", "energy_above_hull_meV_per_atom": 26, "magnetic_order": "none"}, "notes_on_the_results": {"notes": ["Within 1.5 eV of the Fermi level the density of states, per eV and atom and averaged over about 0.1 eV, is highest (2.47) at −1.45 eV. Within 1.5 eV of the Fermi level it is lowest (0.25) at +0.60 eV."]}, "run_times": {"this_property": ["Our DFT code, r²SCAN single point with density of states (18 atoms, 200 k-points, 1,500-point k-mesh for the density of states): 2.9 min on 16 vCPUs (Intel Xeon)."]}}